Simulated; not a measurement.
{"formula": "BaCuF4", "space_group": "Cmc2_1", "property": "band gap and magnetic moments under pressure", "method": {"name": "r²SCAN, from cells of slightly less and more volume with the shape and atoms relaxed, at 0 K", "program": "dft", "known_error": "In our tests of r²SCAN on nine mostly stiff crystals without moments, the gap's dE/d ln V was on average 1.0 eV from the measured one and its dE/dP 7 meV per GPa, though a soft crystal's error per GPa can be many times that, and those tests say nothing of a magnet's slopes."}, "notes": ["The remaining notes are on the crystal's structure and ground state.", "r²SCAN can choose the wrong magnetic order, or give one to a crystal that really has none."], "caution": "Some of these results are doubtful; see the notes after them.", "structure": {"cell": {"a": 4.536, "b": 13.861, "c": 5.481}, "sites": [["Ba", "4a", 0, 0.1339, 0], ["Cu", "4a", 0, 0.4057, 0.0227], ["F", "4a", 0, 0.0717, 0.5181], ["F", "4a", 0, 0.3009, 0.2407], ["F", "4a", 0, 0.3238, 0.7494], ["F", "4a", 0, 0.4817, 0.3193]], "relaxed_in": "r²SCAN", "starting_structure": "a measured one from the Crystallography Open Database"}, "values": {"gap_slope_with_pressure_meV_per_GPa": -13.3, "gap_slope_with_log_volume_eV": 0.81, "least_direct_gap_slope_with_log_volume_eV": 0.66, "log_moment_slope_with_log_volume": 0.16, "hydrostatic_bulk_modulus_GPa": 60.9}, "ground_state": {"method": "r²SCAN", "program": "dft", "energy_above_hull_meV_per_atom": 0, "band_gap_eV": 1.2, "magnetic_order": "antiferromagnetic"}, "notes_on_the_results": {"notes": ["With 2% less and more volume (steps of 0.02 in ln V), and the shape and atoms relaxed, in the same magnetic order, the pressure changes by +1.28 and −1.16 GPa, which is a bulk modulus of 60.9 GPa. Each 1% of volume changes a by 0.33%, b by 0.42% and c by 0.25%.", "The r²SCAN gap changes by −16 meV when squeezed and by +17 meV when stretched, so dE/d ln V is 0.81 eV and dE/dP is −13.3 meV per GPa.", "The least direct gap changes by −13 meV when squeezed and by +14 meV when stretched, so its dE/d ln V is 0.66 eV and its dE/dP is −10.8 meV per GPa.", "The integral of the spin density's size, which is 0.17 μB per atom, changes by −0.32% when squeezed and by +0.31% when stretched, so d ln m/d ln V is 0.16.", "A slope of under 1 eV in the volume is within the method's error, so even its sign is unsure.", "The remaining notes are on the crystal's structure and ground state.", "Learned potentials relaxed some other structures of this formula and put them higher, and DFT didn't calculate them, so one may still be lower.", "Without a U, the gap in r²SCAN of a compound with moments on an open d shell can be several times too narrow."]}, "run_times": {"this_property": ["r²SCAN relaxation in a fixed cell, 7 runs (24 atoms, 120 k-points, spin-polarised): from 41 s (1 step) to 77 s (5 steps) on 16 vCPUs, summing to 6.7 min.", "r²SCAN single point with band energies, 3 runs (24 atoms, 120 k-points, bands at 56 k-points, spin-polarised): 45 to 65 s each on 16 vCPUs (AMD EPYC), summing to 2.9 min.", "Together these used 2.6 vCPU-hours."]}}